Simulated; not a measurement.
{"formula": "TiSe2", "space_group": "R-3m", "property": "band gap", "method": {"name": "HSE06, without phonons or spin–orbit coupling", "program": "dft", "known_error": "In our tests HSE06 closed several narrow gaps, of up to 0.3 eV, and an optical one of 0.75 eV. A zero can also be false where the real crystal has a lower symmetry."}, "notes": ["The calculation keeps the crystal's symmetry, so it could miss a gap that needs orbitals or charges to order, or atoms to pair."], "caution": "The crystal's structure or ground state is in some doubt; see the notes after the results.", "values": {"band_gap_eV": 0.0}, "measured": ["Measured on TiSe2 (1T, normal state (1x1x1), P-3m1): band gap 0.07 eV (300 K, earlier equilibrium experiments).", "Measured on TiSe2 (P-3m1): band gap 0.07 eV.", "Measured on TiSe2 (1T, normal state (1x1x1), P-3m1): band gap 0.08 eV (300 K, ARPES)."], "structure": {"cell": {"a": 3.541, "c": 18.835}, "sites": [["Ti", "3a", 0, 0, 0], ["Se", "6c", 0, 0, 0.2524]], "relaxed_in": "r²SCAN+rVV10", "starting_structure": "a calculated one from the Open Quantum Materials Database"}, "ground_state": {"method": "r²SCAN+rVV10", "program": "dft", "energy_above_hull_meV_per_atom": 11, "band_gap_eV": 0.0, "magnetic_order": "none"}, "notes_on_the_results": {"notes": ["The valence and conduction bands overlap, by at least 0.14 eV.", "The remaining notes are on the crystal's structure and ground state.", "The crystal lies 11 meV per atom above another structure of this formula, in space group P-3m1."]}, "run_times": {"this_property": ["HSE06 single point, 2 runs (3 atoms, 256 k-points): 6 to 8 s each on 16 vCPUs (AMD EPYC)."]}}